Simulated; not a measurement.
{"formula": "Fe4Ir2InSi", "space_group": "P-4m2", "property": "Bader charges", "method": {"name": "r²SCAN, with Bader's analysis of the density", "program": "our DFT code", "known_error": "In our tests on over 100 crystals, our DFT code's and VASP's mean charges of an element differed by 0.01 e in the median, and by about 0.3 e at most, in perchlorates, where our DFT code's match a calculation with all the electrons."}, "notes": ["Sites are numbered by element in the order of the structure's list, and are given only where an element's atoms differ by 0.05 e or more.", "A Bader charge is not an oxidation state: in a salt it's usually smaller, and in an alloy it also counts how the atoms share the space.", "Our own script averages the atoms' charges, and gives any maximum of the density on a bond between two like atoms of a non-metal or metalloid to those atoms.", "Electrons between the atoms, as in an electride, count as an atom's unless the density has a maximum there.", "The values leave out spin–orbit coupling.", "The remaining notes are on the crystal's structure and ground state.", "r²SCAN puts the magnetic metals Cr, Fe and Co too low in energy beside many of their compounds, so one that has been made can seem unstable, most of all where that element is among its competing phases.", "r²SCAN can give a metal moments that are too large, or that the real one lacks, and can choose the wrong order."], "values": {"mean_charges_e": {"Fe": 0.39, "Ir": -1.39, "In": 0.49, "Si": 0.74}, "charges_of_unlike_sites_e": {"Fe1": 0.46, "Fe2": 0.56, "Fe3": 0.26}, "mean_basin_volumes_Å3": {"Fe": 11.0, "Ir": 19.5, "In": 14.5, "Si": 10.4}}, "structure": {"cell": {"a": 4.136, "c": 6.296}, "sites": [["Fe", "1a", 0, 0, 0], ["Fe", "1c", 0.5, 0.5, 0.5], ["Fe", "2g", 0, 0.5, 0.2684], ["Ir", "2g", 0, 0.5, 0.7212], ["In", "1b", 0.5, 0.5, 0], ["Si", "1d", 0, 0, 0.5]], "relaxed_in": "r²SCAN", "starting_structure": "a calculated one from the Open Quantum Materials Database"}, "ground_state": {"method": "r²SCAN", "program": "our DFT code", "energy_above_hull_meV_per_atom": 106, "magnetic_order": "ferromagnetic"}, "run_times": {"this_property": ["Our DFT code, r²SCAN single point with Bader charges (8 atoms, 810 k-points, spin-polarised): 1.8 min on 4 vCPUs (AMD EPYC)."]}}